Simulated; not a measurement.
{"material": "Ge/Si₀.₉₆₈₇₅Sn₀.₀₃₁₂₅ on Si₀.₅Ge₀.₅(001)", "family": "junctions of silicon, germanium and tin", "design": {"substrate": "Si0.5Ge0.5", "face": "001", "first": "Ge", "second": "Si0.96875Sn0.03125"}, "junction": "Ge/Si₀.₉₆₈₇₅Sn₀.₀₃₁₂₅ on Si₀.₅Ge₀.₅(001)", "substrate": "Si0.5Ge0.5", "face": "001", "method": "VASP. Each layer is strained to the substrate's lattice and relaxed in r²SCAN+rVV10. Its band edges are HSE06's, plus the shift that spin–orbit coupling gives the valence edge in r²SCAN. A superlattice of the two, relaxed in r²SCAN, lines them up. An alloy's conduction edge is the centre of its lowest unfolded valley. Its valence edge comes from the centre of its cell's three top levels, split again by the standard three-band formula, with its parents' calculated splitting under this strain and the cell's own strength of spin–orbit coupling.", "check_against_measurements": {"summary": "Against 19 measured junctions on (001), the barrier for holes missed by 0.10 eV on average, which passed narrowly. Most were measured by only one laboratory each, 17 have pure silicon as one side, and only three differ in tin, by up to 10%. The four barriers for electrons all join silicon to alloys with at most 35% germanium, so those in germanium-rich or tin alloys are unchecked, as are junctions of germanium with its tin alloys, the (110) face and the gaps.", "properties": {"barrier for holes": {"bar": "met", "least_change_taken_as_resolved": "0.2 eV"}, "barrier for electrons": {"bar": "missed, with only four measured junctions against the six needed, though those were 0.05 eV off on average", "least_change_taken_as_resolved": "0.2 eV"}}}, "limits": "The atoms are at rest and the interfaces abrupt. Each layer is taken as coherent and uniform, whether or not it could be grown so. This method's gaps are mostly too small, by up to about 0.3 eV in cubic III–V compounds, 0.5 in cubic II–VI ones and 0.9 in ZnO, so it can close a narrow gap that is really open. Against the centre of the top levels in cells of 256 atoms, in r²SCAN without spin–orbit coupling, an alloy's valence edge was mostly within 0.04 eV, but up to 0.12 too low in alloys of very unlike anions, whose highest, partly localised level lay up to 0.18 above it. The small cell also mixes the valleys, so the conduction edge can lie 0.3 eV above the cell's lowest level, and is then uncertain by about 0.1.", "definition": "A barrier is the step in energy that a carrier meets in passing from the first layer into the second, as the mean of the superlattice's two interfaces. For electrons it is the second layer's conduction edge less the first's, and for holes the first layer's valence edge less the second's.", "barriers_eV": {"HSE06": {"electrons": -0.607, "holes": 0.66}, "HSE06 with spin–orbit coupling": {"electrons": -0.607, "holes": 0.749}}, "alignment_as_calculated": "of type II, with electrons in the second layer and holes in the first, whose edges lie 0.07 eV apart (within the method's error of touching)", "first_layer": {"material": "Ge", "cell": "four atoms", "unstrained_a_by_Vegards_law_A": 5.65, "mean_strain_in_plane_percent": -1.93, "strain_along_growth_axis_percent": 1.45, "mean_tensile_stress_in_plane_GPa": -3.0, "mean_bond_lengths_A": {"Ge–Ge": 2.427}, "band_gap_eV": {"HSE06": 0.778, "HSE06 with spin–orbit coupling": 0.681}, "HSE06_valleys_above_conduction_edge_eV": {"L": [0.0, 0.0, 0.0, 0.0], "Δ": [0.03, 0.03, 0.36], "X": [0.25, 0.25, 0.54], "Γ": [0.27]}, "r2SCAN_splitting_of_top_two_valence_bands_eV": 0.123, "structure_before_relaxing": {"cell_A": [[3.918, 0.0, 0.0], [0.0, 3.918, 0.0], [0.0, 0.0, 5.754]], "symbols": ["Ge", "Ge", "Ge", "Ge"], "positions_A": [[0.0, 0.0, 0.719], [1.959, 0.0, 2.158], [1.959, 1.959, 3.597], [0.0, 1.959, 5.035]]}, "structure_after_relaxing": {"cell_A": [[3.918, 0.0, 0.0], [0.0, 3.918, 0.0], [0.0, 0.0, 5.732]], "symbols": ["Ge", "Ge", "Ge", "Ge"], "positions_A": [[0.0, -0.0, 0.716], [1.959, 0.0, 2.149], [1.959, 1.959, 3.582], [-0.0, 1.959, 5.015]]}}, "second_layer": {"material": "Si0.96875Sn0.03125", "cell": "one special quasirandom structure of 32 atoms", "unstrained_a_by_Vegards_law_A": 5.466, "mean_strain_in_plane_percent": 1.37, "strain_along_growth_axis_percent": -1.08, "mean_tensile_stress_in_plane_GPa": 2.4, "mean_bond_lengths_A": {"Si–Si": 2.371, "Si–Sn": 2.53}, "band_gap_eV": {"HSE06": 0.831, "HSE06 with spin–orbit coupling": 0.824}, "HSE06_valleys_above_conduction_edge_eV": {"Δ": [0.24, 0.24, 0.0], "X": [0.35, 0.35, 0.15], "L": [1.05, 1.05, 1.05, 1.05], "Γ": [2.16]}, "splitting_of_top_two_valence_bands_from_its_parents_under_this_strain_eV": 0.152, "small_cells_own_highest_level_above_the_valence_edge_eV": -0.023, "structure_before_relaxing": {"cell_A": [[7.836, 0.0, 0.0], [0.0, 7.836, 0.0], [0.0, 0.0, 10.793]], "symbols": ["Si", "Si", "Si", "Si", "Si", "Si", "Si", "Si", "Si", "Si", "Si", "Si", "Si", "Si", "Si", "Si", "Si", "Si", "Si", "Si", "Si", "Si", "Si", "Si", "Si", "Si", "Si", "Si", "Si", "Sn", "Si", "Si"], "positions_A": [[0.0, 0.0, 0.675], [1.959, 0.0, 2.024], [1.959, 1.959, 3.373], [0.0, 1.959, 4.722], [0.0, 0.0, 6.071], [1.959, 0.0, 7.42], [1.959, 1.959, 8.769], [0.0, 1.959, 10.118], [0.0, 3.918, 0.675], [1.959, 3.918, 2.024], [1.959, 5.877, 3.373], [0.0, 5.877, 4.722], [0.0, 3.918, 6.071], [1.959, 3.918, 7.42], [1.959, 5.877, 8.769], [0.0, 5.877, 10.118], [3.918, 0.0, 0.675], [5.877, 0.0, 2.024], [5.877, 1.959, 3.373], [3.918, 1.959, 4.722], [3.918, 0.0, 6.071], [5.877, 0.0, 7.42], [5.877, 1.959, 8.769], [3.918, 1.959, 10.118], [3.918, 3.918, 0.675], [5.877, 3.918, 2.024], [5.877, 5.877, 3.373], [3.918, 5.877, 4.722], [3.918, 3.918, 6.071], [5.877, 3.918, 7.42], [5.877, 5.877, 8.769], [3.918, 5.877, 10.118]]}, "structure_after_relaxing": {"cell_A": [[7.836, 0.0, 0.0], [0.0, 7.836, 0.0], [0.0, 0.0, 10.814]], "symbols": ["Si", "Si", "Si", "Si", "Si", "Si", "Si", "Si", "Si", "Si", "Si", "Si", "Si", "Si", "Si", "Si", "Si", "Si", "Si", "Si", "Si", "Si", "Si", "Si", "Si", "Si", "Si", "Si", "Si", "Sn", "Si", "Si"], "positions_A": [[0.019, 0.0, 0.704], [1.959, 0.0, 2.028], [1.959, 1.94, 3.351], [0.02, 1.941, 4.703], [0.003, -0.0, 6.085], [1.959, -0.0, 7.434], [1.959, 1.956, 8.784], [0.018, 1.939, 10.166], [-0.001, 3.918, 0.676], [1.959, 3.918, 2.024], [1.959, 5.896, 3.351], [0.02, 5.895, 4.703], [0.115, 3.918, 5.985], [1.959, 3.918, 7.429], [1.959, 5.88, 8.784], [0.018, 5.897, 10.166], [3.899, 0.0, 0.704], [5.877, -0.0, 2.031], [5.877, 1.96, 3.379], [3.898, 1.941, 4.703], [3.915, -0.0, 6.085], [5.877, 0.0, 7.44], [5.877, 1.844, 8.883], [3.9, 1.939, 10.166], [3.919, 3.918, 0.676], [5.877, 3.918, 2.028], [5.877, 5.876, 3.379], [3.898, 5.895, 4.703], [3.803, 3.918, 5.985], [5.877, 3.918, 7.434], [5.877, 5.993, 8.883], [3.9, 5.897, 10.166]]}}, "superlattice_before_relaxing": {"cell_A": [[7.836, 0.0, 0.0], [0.0, 7.836, 0.0], [0.0, 0.0, 33.416]], "symbols": ["Ge", "Ge", "Ge", "Ge", "Ge", "Ge", "Ge", "Ge", "Ge", "Ge", "Ge", "Ge", "Ge", "Ge", "Ge", "Ge", "Ge", "Ge", "Ge", "Ge", "Ge", "Ge", "Ge", "Ge", "Ge", "Ge", "Ge", "Ge", "Ge", "Ge", "Ge", "Ge", "Ge", "Ge", "Ge", "Ge", "Ge", "Ge", "Ge", "Ge", "Ge", "Ge", "Ge", "Ge", "Ge", "Ge", "Ge", "Ge", "Si", "Si", "Si", "Si", "Si", "Si", "Si", "Si", "Si", "Si", "Si", "Si", "Si", "Si", "Si", "Si", "Si", "Si", "Si", "Si", "Si", "Si", "Si", "Si", "Si", "Si", "Si", "Si", "Si", "Sn", "Si", "Si", "Si", "Si", "Si", "Si", "Si", "Si", "Si", "Si", "Si", "Si", "Si", "Si", "Si", "Si", "Si", "Si"], "positions_A": [[0.0, 0.0, 0.716], [1.959, 0.0, 2.149], [1.959, 1.959, 3.582], [0.0, 1.959, 5.015], [0.0, 0.0, 6.448], [1.959, 0.0, 7.881], [1.959, 1.959, 9.314], [0.0, 1.959, 10.747], [0.0, 0.0, 12.18], [1.959, 0.0, 13.613], [1.959, 1.959, 15.046], [0.0, 1.959, 16.479], [0.0, 3.918, 0.716], [1.959, 3.918, 2.149], [1.959, 5.877, 3.582], [0.0, 5.877, 5.015], [0.0, 3.918, 6.448], [1.959, 3.918, 7.881], [1.959, 5.877, 9.314], [0.0, 5.877, 10.747], [0.0, 3.918, 12.18], [1.959, 3.918, 13.613], [1.959, 5.877, 15.046], [0.0, 5.877, 16.479], [3.918, 0.0, 0.716], [5.877, 0.0, 2.149], [5.877, 1.959, 3.582], [3.918, 1.959, 5.015], [3.918, 0.0, 6.448], [5.877, 0.0, 7.881], [5.877, 1.959, 9.314], [3.918, 1.959, 10.747], [3.918, 0.0, 12.18], [5.877, 0.0, 13.613], [5.877, 1.959, 15.046], [3.918, 1.959, 16.479], [3.918, 3.918, 0.716], [5.877, 3.918, 2.149], [5.877, 5.877, 3.582], [3.918, 5.877, 5.015], [3.918, 3.918, 6.448], [5.877, 3.918, 7.881], [5.877, 5.877, 9.314], [3.918, 5.877, 10.747], [3.918, 3.918, 12.18], [5.877, 3.918, 13.613], [5.877, 5.877, 15.046], [3.918, 5.877, 16.479], [0.019, 0.0, 17.9], [1.959, 0.0, 19.223], [1.959, 1.94, 20.547], [0.02, 1.941, 21.899], [0.003, 0.0, 23.281], [1.959, 0.0, 24.63], [1.959, 1.956, 25.98], [0.018, 1.939, 27.361], [7.835, 3.918, 17.872], [1.959, 3.918, 19.22], [1.959, 5.896, 20.547], [0.02, 5.895, 21.899], [0.115, 3.918, 23.181], [1.959, 3.918, 24.625], [1.959, 5.88, 25.98], [0.018, 5.897, 27.361], [3.899, 0.0, 17.9], [5.877, 0.0, 19.227], [5.877, 1.96, 20.575], [3.898, 1.941, 21.899], [3.915, 0.0, 23.281], [5.877, 0.0, 24.636], [5.877, 1.844, 26.079], [3.9, 1.939, 27.361], [3.919, 3.918, 17.872], [5.877, 3.918, 19.223], [5.877, 5.876, 20.575], [3.898, 5.895, 21.899], [3.803, 3.918, 23.181], [5.877, 3.918, 24.63], [5.877, 5.993, 26.079], [3.9, 5.897, 27.361], [0.019, 0.0, 28.713], [1.959, 0.0, 30.037], [1.959, 1.94, 31.361], [0.02, 1.941, 32.712], [7.835, 3.918, 28.686], [1.959, 3.918, 30.034], [1.959, 5.896, 31.361], [0.02, 5.895, 32.712], [3.899, 0.0, 28.713], [5.877, 0.0, 30.04], [5.877, 1.96, 31.388], [3.898, 1.941, 32.712], [3.919, 3.918, 28.686], [5.877, 3.918, 30.037], [5.877, 5.876, 31.388], [3.898, 5.895, 32.712]]}, "superlattice_after_relaxing": {"cell_A": [[7.836, 0.0, 0.0], [0.0, 7.836, 0.0], [0.0, 0.0, 33.416]], "symbols": ["Ge", "Ge", "Ge", "Ge", "Ge", "Ge", "Ge", "Ge", "Ge", "Ge", "Ge", "Ge", "Ge", "Ge", "Ge", "Ge", "Ge", "Ge", "Ge", "Ge", "Ge", "Ge", "Ge", "Ge", "Ge", "Ge", "Ge", "Ge", "Ge", "Ge", "Ge", "Ge", "Ge", "Ge", "Ge", "Ge", "Ge", "Ge", "Ge", "Ge", "Ge", "Ge", "Ge", "Ge", "Ge", "Ge", "Ge", "Ge", "Si", "Si", "Si", "Si", "Si", "Si", "Si", "Si", "Si", "Si", "Si", "Si", "Si", "Si", "Si", "Si", "Si", "Si", "Si", "Si", "Si", "Si", "Si", "Si", "Si", "Si", "Si", "Si", "Si", "Sn", "Si", "Si", "Si", "Si", "Si", "Si", "Si", "Si", "Si", "Si", "Si", "Si", "Si", "Si", "Si", "Si", "Si", "Si"], "positions_A": [[-0.002, 0.0, 0.673], [1.959, 0.0, 2.117], [1.959, 1.958, 3.558], [0.001, 1.958, 4.998], [0.0, 0.0, 6.438], [1.959, -0.0, 7.875], [1.959, 1.959, 9.313], [0.001, 1.958, 10.753], [0.001, -0.0, 12.193], [1.959, -0.0, 13.636], [1.959, 1.961, 15.073], [-0.006, 1.964, 16.509], [-0.005, 3.918, 0.684], [1.959, 3.918, 2.121], [1.959, 5.878, 3.558], [0.001, 5.878, 4.998], [0.0, 3.918, 6.436], [1.959, 3.918, 7.875], [1.959, 5.878, 9.313], [0.001, 5.878, 10.753], [0.002, 3.918, 12.19], [1.959, 3.918, 13.632], [1.959, 5.875, 15.073], [-0.006, 5.872, 16.509], [3.92, 0.0, 0.673], [5.877, 0.0, 2.12], [5.877, 1.957, 3.561], [3.918, 1.958, 4.998], [3.918, 0.0, 6.438], [5.877, 0.0, 7.876], [5.877, 1.959, 9.315], [3.917, 1.958, 10.753], [3.917, -0.0, 12.193], [5.877, -0.0, 13.631], [5.877, 1.964, 15.061], [3.924, 1.964, 16.509], [3.924, 3.918, 0.684], [5.877, 3.918, 2.13], [5.877, 5.879, 3.561], [3.918, 5.878, 4.998], [3.918, 3.918, 6.436], [5.877, 3.918, 7.875], [5.877, 5.877, 9.315], [3.917, 5.878, 10.753], [3.916, 3.918, 12.19], [5.877, 3.918, 13.622], [5.877, 5.872, 15.061], [3.924, 5.872, 16.509], [-0.013, -0.0, 17.881], [1.959, -0.0, 19.179], [1.959, 1.927, 20.539], [0.024, 1.936, 21.901], [0.004, -0.0, 23.286], [1.959, -0.0, 24.634], [1.959, 1.955, 25.981], [0.023, 1.936, 27.366], [7.834, 3.918, 17.903], [1.959, 3.918, 19.235], [1.959, 5.909, 20.539], [0.024, 5.9, 21.901], [0.118, 3.918, 23.18], [1.959, 3.918, 24.627], [1.959, 5.881, 25.981], [0.023, 5.901, 27.366], [3.931, -0.0, 17.881], [5.877, -0.0, 19.238], [5.877, 1.958, 20.587], [3.894, 1.936, 21.901], [3.914, -0.0, 23.286], [5.877, -0.0, 24.64], [5.877, 1.841, 26.087], [3.895, 1.936, 27.366], [3.92, 3.918, 17.903], [5.877, 3.918, 19.244], [5.877, 5.878, 20.587], [3.894, 5.9, 21.901], [3.8, 3.918, 23.18], [5.877, 3.918, 24.634], [5.877, 5.996, 26.087], [3.895, 5.901, 27.366], [0.032, 0.0, 28.728], [1.959, 0.0, 30.087], [1.959, 1.972, 31.391], [-0.005, 1.965, 32.713], [7.838, 3.918, 28.681], [1.959, 3.918, 30.028], [1.959, 5.864, 31.391], [-0.005, 5.871, 32.713], [3.886, 0.0, 28.728], [5.877, 0.0, 30.031], [5.877, 1.961, 31.37], [3.923, 1.965, 32.713], [3.917, 3.918, 28.681], [5.877, 3.918, 30.022], [5.877, 5.875, 31.37], [3.923, 5.871, 32.713]]}, "run_times": ["r²SCAN+rVV10 relaxation of a strained layer in VASP, 2 runs (4 to 32 atoms): 169 to 781 s each on 16 vCPUs (Intel Xeon).", "r²SCAN and HSE06 levels of a strained layer in VASP, 2 runs (4 to 32 atoms): 235 to 363 s each on 16 vCPUs (AMD EPYC, Intel Xeon).", "r²SCAN levels of a strained layer, without and with spin–orbit coupling, in VASP, 2 runs (4 to 32 atoms): 37 to 213 s each on 16 vCPUs (AMD EPYC).", "r²SCAN relaxation of the superlattice in VASP (96 atoms): 1,130 s on 60 vCPUs (Intel Xeon)."]}